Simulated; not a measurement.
{"formula": "Rb2SrTlSb2", "space_group": "Pmc2_1", "property": "Bader charges", "method": {"name": "r²SCAN+rVV10, with Bader's analysis of the density", "program": "our DFT code", "known_error": "In our tests on over 100 crystals, our DFT code's and VASP's mean charges of an element differed by 0.01 e in the median, and by about 0.3 e at most, in perchlorates, where our DFT code's match a calculation with all the electrons."}, "notes": ["Sites are numbered by element in the order of the structure's list, and are given only where an element's atoms differ by 0.05 e or more.", "A Bader charge is not an oxidation state: in a salt it's usually smaller, and in an alloy it also counts how the atoms share the space.", "Our own script averages the atoms' charges, and gives any maximum of the density on a bond between two like atoms of a non-metal or metalloid to those atoms.", "Electrons between the atoms, as in an electride, count as an atom's unless the density has a maximum there.", "The values leave out spin–orbit coupling."], "values": {"mean_charges_e": {"Rb": 0.7, "Sr": 1.41, "Tl": -0.09, "Sb": -1.36}, "charges_of_unlike_sites_e": {"Sb1": -1.31, "Sb2": -1.41}, "mean_basin_volumes_Å3": {"Rb": 30.3, "Sr": 22.5, "Tl": 32.8, "Sb": 52.3}}, "structure": {"cell": {"a": 5.561, "b": 9.819, "c": 8.075}, "sites": [["Rb", "2a", 0, 0.1547, 0], ["Rb", "2b", 0.5, 0.0663, 0.3035], ["Sr", "2a", 0, 0.4787, 0.2998], ["Tl", "2b", 0.5, 0.3157, 0.6482], ["Sb", "2a", 0, 0.2119, 0.5619], ["Sb", "2b", 0.5, 0.3828, 0.0324]], "relaxed_in": "r²SCAN+rVV10", "starting_structure": "a calculated one from the Alexandria database"}, "ground_state": {"method": "r²SCAN+rVV10", "program": "our DFT code", "energy_above_hull_meV_per_atom": 32, "magnetic_order": "none"}, "run_times": {"this_property": ["Our DFT code, r²SCAN+rVV10 single point with Bader charges (12 atoms, 200 k-points): 24 s on 16 vCPUs (Intel Xeon)."]}}